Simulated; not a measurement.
{"formula": "PtS2", "space_group": "R-3m", "property": "infrared spectrum", "method": {"name": "r²SCAN+rVV10, from the harmonic vibrations at Γ and the Born charges, with the response to a field in r²SCAN", "program": "dft", "known_error": "In our tests of r²SCAN on 200 measured infrared and Raman lines of 41 crystals, half of the frequencies were within 1.6% and nine in ten within 7%, soft ones worst, but no intensity was compared with a measurement."}, "notes": ["By symmetry, the optical modes are 3A1g + 3Eg, seen in Raman spectra alone; and 2A2u + 2Eu, seen in infrared spectra alone.", "Only a few kinds of bond are examined in naming a mode's motion, so it may also stretch others.", "The lines are at their harmonic, transverse frequencies. Stability away from Γ wasn't calculated. Intensities are areas, averaged over directions and for a mole of the formula as it's written. A relative one has the largest as 100, and is null where symmetry forbids the line. Brackets give the direction of the field that is absorbed. Only the main shares of the kinetic energy are given.", "The values leave out spin–orbit coupling."], "caution": "The crystal's structure or ground state is in some doubt; see the notes after the results.", "structure": {"cell": {"a": 3.54, "c": 31.952}, "sites": [["Pt", "6c", 0, 0, 0.0805], ["S", "6c", 0, 0, 0.214], ["S", "6c", 0, 0, 0.3754]], "relaxed_in": "r²SCAN+rVV10", "starting_structure": "a calculated one from the Open Quantum Materials Database"}, "values": {"infrared_active_lines": 4, "strongest_line_cm-1": 315, "its_intensity_km_per_mol": 331, "total_intensity_km_per_mol": 355, "highest_polar_longitudinal_frequency_cm-1": 338, "lines": [{"frequency_cm-1": 29, "symmetry": "Eg", "relative_intensity": null, "raman_active": true, "kinetic_energy": "Pt 77%, S 23%"}, {"frequency_cm-1": 40, "symmetry": "A1g", "relative_intensity": null, "raman_active": true, "kinetic_energy": "Pt 78%, S 22%"}, {"frequency_cm-1": 300, "symmetry": "Eu (⊥ c)", "relative_intensity": 7, "raman_active": false, "kinetic_energy": "S 99%"}, {"frequency_cm-1": 300, "symmetry": "Eg", "relative_intensity": null, "raman_active": true, "kinetic_energy": "S 98%", "motion": "stretches Pt–S"}, {"frequency_cm-1": 315, "symmetry": "Eu (⊥ c)", "relative_intensity": 100, "raman_active": false, "kinetic_energy": "S 76%, Pt 24%", "motion": "stretches Pt–S"}, {"frequency_cm-1": 327, "symmetry": "A2u (∥ c)", "relative_intensity": 0, "raman_active": false, "kinetic_energy": "S 76%, Pt 24%"}, {"frequency_cm-1": 330, "symmetry": "Eg", "relative_intensity": null, "raman_active": true, "kinetic_energy": "S 79%, Pt 21%", "motion": "stretches Pt–S"}, {"frequency_cm-1": 337, "symmetry": "A1g", "relative_intensity": null, "raman_active": true, "kinetic_energy": "S 83%, Pt 17%"}, {"frequency_cm-1": 338, "symmetry": "A2u (∥ c)", "relative_intensity": 0, "raman_active": false, "kinetic_energy": "S 100%"}, {"frequency_cm-1": 348, "symmetry": "A1g", "relative_intensity": null, "raman_active": true, "kinetic_energy": "S 96%"}]}, "ground_state": {"method": "r²SCAN+rVV10", "program": "dft", "energy_above_hull_meV_per_atom": 0, "magnetic_order": "none"}, "notes_on_the_results": {"notes": ["The Born charges, as means over directions and each element's atoms, are 1.95 for Pt and −0.98 for S. A line's dipole needn't follow from the mean Born charges, since their principal values run from −0.05 to 2.96 for Pt and from −1.59 to 0.08 for S.", "The remaining notes are on the crystal's structure and ground state.", "At its size, the gap in r²SCAN+rVV10 is typically 20 to 40% too narrow, by our tests, and can be under half the real one."]}, "run_times": {"this_property": ["r²SCAN+rVV10 finite-difference Γ-point phonons with their ground state (6 atoms, 196 k-points): 18 s on 16 vCPUs (Intel Xeon).", "r²SCAN DFPT permittivity and Born charges with their ground state (6 atoms, 196 k-points, further k-points of its own for the field's response): 18 s on 16 vCPUs (AMD EPYC).", "Together these used 9.6 vCPU-minutes."]}}